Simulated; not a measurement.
{"formula": "SrNiF5", "space_group": "C2/c", "property": "magnetic ordering temperature, exchange couplings and magnons", "method": {"name": "r²SCAN+U (U = 2.4 eV on Ni) fit to collinear orders' energies, with a classical Monte Carlo", "program": "The DFT code and UppASD 6.0.2", "known_error": "On oxides and fluorides with a U it was mostly too low, and came within a quarter of the measured ordering temperature for 7 of 9 in our first test but only 1 of 11 in a second, where it gave 0.1 to 2 times the measured one, and it was far too high for a ferromagnetic iodide."}, "notes": ["These values belong to the calculated collinear order, which may well not be the real one, and another order would have others.", "The couplings are from the energies of collinear orders, with the relaxed crystal held. 16 runs were made, in cells of up to 28 atoms. The k-meshes have 24 to 48 points.", "The Curie–Weiss temperature is much rougher than an ordering temperature, and can have the wrong sign where couplings compete.", "A coupling's neighbours are the number of such pairs that an atom of its first site has, on average.", "With the same couplings, quantum spins S would have mean-field and Curie–Weiss temperatures (S + 1)/S times as large as these classical ones.", "With a U the couplings and magnons may still be too strong. Classical spins order too low, which can hide that in the temperature.", "The remaining notes are on the crystal's structure and ground state.", "In our tests on five chlorides and bromides, the gap in r²SCAN with a U was up to 1.5 eV too narrow. We have tested no fluoride, whose gap may be several eV too narrow.", "r²SCAN+U can choose the wrong magnetic order, or give one to a crystal that really has none."], "caution": "Some of these results are doubtful; see the notes after them.", "values": {"neel_temperature_K": null, "mean_field_temperature_K": 176, "curie_weiss_temperature_K": -174, "model_keeps_the_order": true, "magnon_bandwidth_meV": 92, "fastest_magnon_speed_km_per_s": 55, "mean_spins_with_what_they_induce_μB": {"Ni": 1.0}, "chief_couplings": [{"pair": "Ni–Ni", "distance_Å": 3.99, "neighbours": 2, "spins": "opposed", "J_meV": -22.6}, {"pair": "Ni–Ni", "distance_Å": 6.41, "neighbours": 2, "spins": "parallel", "J_meV": 0.11}]}, "structure": {"cell": {"a": 9.234, "b": 6.414, "c": 7.973, "beta": 115.95}, "sites": [["Sr", "4e", 0, 0.4496, 0.25], ["Ni", "4a", 0, 0, 0], ["F", "4e", 0, 0.0619, 0.25], ["F", "8f", 0.0154, 0.2833, 0.977], ["F", "8f", 0.2134, 0.0221, 0.6105]], "relaxed_in": "r²SCAN+U (U = 2.4 eV on Ni)", "starting_structure": "a calculated one, made by putting other elements into a structure from the Materials Project or the Crystallography Open Database and relaxing it with the learned potential PET-OMat"}, "ground_state": {"method": "r²SCAN+U", "program": "dft", "energy_above_hull_meV_per_atom": 31, "magnetic_order": "antiferromagnetic"}, "notes_on_the_results": {"notes": ["They are fitted to E = −Σ J e·e over pairs of unit vectors, so a positive J favours parallel spins. There are 7 couplings, out to 7.9 Å, which take in those of longer bonds. Of the couplings, 5 are too small to tell from none, and taken as none. The fit misses the energies by 0.06 meV per spin, where those energies span 46 meV per spin.", "All of one atom's couplings add up to: Ni +45.5 meV. In such a sum each counts as positive where it favours this order. In the model, parallel spins lie 45 meV per spin above this order, with the structure held.", "In the model this order is stable against every small turn, so no spiral, canting or other order lies lower.", "In a classical Monte Carlo (UppASD) it orders at 16 K, against 176 K in mean field. Its couplings of over a twentieth of the strongest join the spins only into chains. The Monte Carlo's figure then rests on what little holds the order together, and on the shape of the sample that was simulated, so it isn't given as a value. Whether and where the real crystal orders would also depend on quantum fluctuations and on the anisotropy, which is left out.", "The magnons are from linear spin-wave theory without anisotropy. The long waves' speed in the slowest direction couldn't be settled.", "The remaining notes are on the crystal's structure and ground state.", "The crystal lies 31 meV per atom above another structure of this formula, one built by analogy with a form of BaMnF₅, in space group P2_12_12_1."]}, "run_times": {"this_property": ["r²SCAN+U single point, 2 runs (14 atoms, 48 k-points, spin-polarised): 19 to 20 s each on 4 vCPUs (AMD EPYC).", "r²SCAN+U single point, 14 runs (28 atoms, spin-polarised): from 9 s to 28 s (both of those: 24 k-points) on 16 vCPUs (AMD EPYC), summing to 3.8 min.", "UppASD, classical Heisenberg Monte Carlo temperature scan with the model's ground state and spin waves (2 spins and 4 couplings per cell, supercells of some thousands of spins): 15 s on 16 vCPUs (Intel Xeon).", "Together these used 68 vCPU-minutes."]}}